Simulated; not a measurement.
{"material": "amorphous SiO₂/largely crystalline HfO₂ with an oxide layer of 75% Sn and 25% Lu", "family": "dipole layers between amorphous silica and largely crystalline hafnia", "design": {"dopant": "Lu", "codopant": "Sn", "share": 75}, "added_cations_1e14_per_cm2": {"Lu": 1.81, "Sn": 5.44}, "method": "Learned potentials made this structure. NEP89 quenched the two films, and PET-MAD relaxed them, and then, with every mass set to 25 u, melted the middle of the stack at 5000 K, held it at 3200 K for 4.5 ps, cooled it to 1400 K in 9 ps and then to 100 K, and relaxed it. r²SCAN at 500 eV (PAW, Γ point, dipole correction) then relaxed it for up to 12 steps, towards 0.12 eV/Å. Atoms tagged 0 stayed where the potentials put them, and those tagged 2 moved as one body. The undoped stacks' and crystalline oxides' values were calculated beforehand in the DFT code, with the same PAW files. A threshold shift is the vacuum step of a blank, which is the same stack with a layer of HfO₂, less this stack's.", "check_against_measurements": "This method missed its check: for six elements, differences between mean shifts were 0.32 V off, where 0.25 was allowed and predicting no change gives 0.44. That supports a large change's direction, and not its size. The other quantities are unchecked. No measured shift was compared for Lu. No measured shift was compared for Sn.", "limits": "There is no silicon channel, gate metal or fixed charge, and the layer was put at the interface by hand. The potentials have no explicit long-range electrostatics. PET-MAD's energies favour large dipoles more than r²SCAN's do, so it probably exaggerates differences between layers. The slab's free faces can set its gap. The melt's height is fixed by an assumed volume for each oxide, which the added thickness mostly repeats.", "note": "This is one small glass. Its step scatters from glass to glass by 0.6 to 1.2 V, depending on the layer, so only the mean of many is a prediction. A state's shares are as the DFT code divides it among the atoms, and another division would give other shares.", "zero_of_the_shifts": "The blank only adds HfO₂ to HfO₂, which should shift nothing, yet its vacuum step lies 0.26 ± 0.05 V from that of the stack with no layer, for an unknown cause. So the zero of these shifts is unsure by about that much, and those from the blank were mostly more negative than the measured ones. This layer's mean shift is negative from the blank and positive from the stack with no layer, so the calculation doesn't show which way it moves a threshold.", "threshold_shift_of_all_cells_V": {"mean": -0.09, "standard_error": 0.071, "cells": 122, "mean_from_the_stack_with_no_layer": 0.162}, "r2SCAN": {"vacuum_step_hafnia_less_silica_eV": -2.224, "slab_gap_eV": 2.71, "highest_filled_state_shares": {"O": 0.96, "Si": 0.04, "Hf": 0.0, "Sn": 0.01, "Lu": 0.0}, "lowest_empty_state_shares": {"O": 0.6, "Si": 0.03, "Hf": 0.04, "Sn": 0.33, "Lu": 0.01}, "threshold_shift_V": 0.394, "largest_force_left_eV_per_angstrom": 0.119, "dopants": {"Lu": {"effective_coordination_number": 6.19, "oxygen_bond_angstrom": 2.244, "share_of_its_oxygens_on_Si": 0.0, "share_of_its_oxygens_on_Hf": 0.83}, "Sn": {"effective_coordination_number": 4.7, "oxygen_bond_angstrom": 2.003, "share_of_its_oxygens_on_Si": 0.52, "share_of_its_oxygens_on_Hf": 0.39}}, "Si_O_Si_bridges": 40, "oxygens_on_one_Si": 16, "O_O_bonds": 0}, "structure_from_the_learned_potentials": {"cell_angstrom": [10.5, 10.5, 29.0], "elements": "O O Si O O Si O O O O Si Si O Si O O Si Si Si O Si O O O Si Si O O O O Si Si O O O O Si O O O O O Si O Si Si O Si O O O O Si O O O O O O O O Si O Si Si Si O O Si O O O O O Hf O O O O O O Hf Hf Hf Hf O Hf Hf O O O O O O O Hf O Hf O O O O O O Hf O Hf Hf O O Hf O Hf O O O O O Hf Hf Hf O O Hf O O O Hf O O O Hf Hf O O Hf O O O O Hf Hf O O O Sn O O Lu O O Sn Sn O Lu O Sn O Sn O O O O Sn O O O", "tags": "10011100110111100111001010010100011010000001010000110001011001111111010121122121211112211111222221211221122211222122111111112222111221221211222211111111111111111111111", "positions_angstrom": [[9.812, 5.43, 12.01], [4.109, 6.675, 7.319], [1.584, 4.051, 7.843], [9.564, 0.033, 11.487], [7.078, 5.194, 14.145], [2.555, 5.331, 10.428], [2.352, 7.379, 5.566], [8.678, 5.124, 7.46], [7.5, 1.512, 11.216], [8.583, 3.162, 9.455], [1.629, 8.667, 6.287], [9.452, 6.5, 10.831], [9.404, 7.952, 11.577], [1.27, 7.79, 9.366], [7.181, 9.754, 12.447], [1.655, 8.47, 7.913], [7.398, 9.168, 8.376], [2.121, 8.347, 13.161], [7.962, 10.468, 11.257], [3.66, 2.982, 13.522], [3.836, 0.393, 6.144], [2.869, 3.189, 7.375], [1.685, 6.865, 12.736], [0.127, 3.354, 7.678], [6.007, 6.123, 13.285], [7.943, 5.652, 6.096], [7.91, 9.407, 5.276], [0.008, 6.757, 9.573], [6.96, 10.434, 7.456], [2.512, 6.879, 9.955], [5.672, 6.67, 7.739], [6.789, 10.482, 5.835], [5.194, 10.15, 5.594], [3.598, 2.314, 9.733], [2.672, 1.106, 11.923], [5.534, 3.272, 6.501], [10.448, 9.205, 11.604], [0.074, 8.82, 5.799], [6.182, 8.06, 8.435], [6.534, 6.389, 6.408], [7.602, 4.289, 5.223], [2.514, 9.981, 5.892], [3.943, 3.288, 6.145], [9.509, 5.724, 16.217], [9.007, 8.393, 6.002], [3.779, 10.446, 11.783], [3.984, 0.674, 7.75], [2.973, 6.073, 6.313], [8.116, 2.613, 7.126], [3.692, 1.853, 5.391], [4.37, 2.833, 15.895], [1.726, 4.412, 9.39], [9.042, 3.619, 7.974], [3.614, 4.779, 5.491], [7.008, 1.477, 5.19], [6.216, 6.259, 11.673], [8.846, 6.849, 5.449], [4.032, 4.776, 10.708], [0.522, 2.778, 16.612], [8.65, 8.45, 7.6], [5.913, 5.393, 8.707], [4.577, 1.182, 9.186], [0.347, 3.38, 14.024], [0.525, 2.166, 15.1], [7.176, 2.575, 10.063], [6.576, 5.427, 10.297], [8.095, 6.02, 10.083], [4.562, 10.483, 10.35], [7.038, 2.917, 5.96], [7.718, 9.702, 9.839], [1.665, 5.462, 7.065], [6.08, 1.841, 9.099], [0.417, 6.062, 23.803], [6.761, 0.757, 17.692], [2.888, 4.328, 19.688], [8.057, 7.803, 21.794], [5.337, 0.808, 21.99], [5.981, 7.577, 13.996], [8.101, 2.552, 23.749], [3.709, 9.556, 20.029], [0.412, 2.562, 23.808], [2.522, 7.161, 16.198], [2.75, 7.78, 19.679], [10.206, 6.154, 18.124], [5.247, 6.109, 18.184], [0.41, 9.565, 23.81], [6.809, 4.303, 23.376], [7.626, 7.858, 19.644], [9.162, 9.649, 20.071], [1.61, 2.798, 19.508], [1.846, 1.227, 14.952], [3.643, 7.853, 17.834], [8.057, 4.301, 21.791], [8.101, 9.548, 23.755], [5.336, 4.308, 21.986], [1.559, 7.813, 23.381], [0.086, 0.81, 21.992], [6.141, 9.486, 14.074], [2.807, 7.819, 21.794], [4.002, 2.584, 20.243], [1.899, 4.464, 11.776], [8.057, 0.8, 21.796], [5.336, 7.811, 21.988], [9.264, 2.382, 20.148], [2.88, 0.976, 19.635], [0.084, 7.813, 21.994], [4.221, 2.559, 22.275], [6.808, 7.804, 23.379], [6.808, 2.664, 19.52], [4.832, 10.311, 15.617], [1.557, 0.813, 23.384], [8.106, 6.047, 23.749], [9.472, 2.557, 22.278], [4.237, 4.283, 18.291], [5.66, 2.556, 23.803], [2.852, 9.564, 23.754], [2.002, 5.426, 15.069], [9.236, 0.709, 17.939], [7.909, 4.355, 19.673], [10.414, 9.361, 18.428], [0.019, 2.352, 18.454], [6.761, 4.825, 17.542], [2.65, 8.376, 14.703], [7.773, 0.797, 19.618], [2.808, 4.311, 21.79], [2.858, 6.063, 23.744], [2.855, 2.566, 23.752], [9.474, 6.057, 22.277], [7.534, 9.798, 15.404], [9.006, 7.853, 18.167], [3.99, 6.157, 20.089], [9.47, 9.56, 22.281], [6.806, 0.803, 23.381], [4.282, 5.968, 16.279], [5.664, 6.057, 23.8], [4.224, 6.06, 22.272], [6.66, 5.99, 19.808], [0.086, 4.308, 21.992], [0.857, 7.769, 17.139], [1.624, 5.773, 18.852], [1.562, 4.31, 23.379], [4.22, 9.56, 22.279], [5.659, 9.556, 23.807], [2.807, 0.817, 21.797], [4.536, 5.486, 13.435], [0.802, 5.157, 13.298], [9.25, 6.094, 20.054], [7.403, 2.783, 16.047], [5.252, 9.695, 17.827], [3.295, 8.948, 12.188], [1.183, 0.472, 18.607], [7.902, 4.705, 15.868], [3.835, 4.499, 14.937], [4.766, 0.336, 13.097], [5.529, 2.624, 17.734], [0.959, 8.425, 19.723], [8.181, 0.953, 16.157], [4.093, 0.994, 18.114], [3.339, 2.998, 11.545], [9.738, 1.178, 14.992], [9.449, 4.188, 18.34], [6.308, 7.792, 18.009], [6.596, 9.655, 19.759], [3.766, 1.26, 14.703], [0.808, 9.283, 12.977], [6.527, 3.873, 10.763], [0.982, 9.05, 10.349]]}, "structure_after_r2SCAN": {"cell_angstrom": [10.5, 10.5, 29.0], "elements": "O O Si O O Si O O O O Si Si O Si O O Si Si Si O Si O O O Si Si O O O O Si Si O O O O Si O O O O O Si O Si Si O Si O O O O Si O O O O O O O O Si O Si Si Si O O Si O O O O O Hf O O O O O O Hf Hf Hf Hf O Hf Hf O O O O O O O Hf O Hf O O O O O O Hf O Hf Hf O O Hf O Hf O O O O O Hf Hf Hf O O Hf O O O Hf O O O Hf Hf O O Hf O O O O Hf Hf O O O Sn O O Lu O O Sn Sn O Lu O Sn O Sn O O O O Sn O O O", "tags": "10011100110111100111001010010100011010000001010000110001011001111111010121122121211112211111222221211221122211222122111111112222111221221211222211111111111111111111111", "positions_angstrom": [[9.714, 5.532, 11.984], [4.109, 6.675, 7.319], [1.584, 4.051, 7.843], [9.526, 0.143, 11.436], [6.831, 5.271, 14.02], [2.544, 5.4, 10.392], [2.352, 7.379, 5.566], [8.678, 5.124, 7.46], [7.426, 1.568, 11.202], [8.568, 3.203, 9.459], [1.629, 8.667, 6.287], [9.404, 6.608, 10.801], [9.376, 8.061, 11.546], [1.247, 7.846, 9.364], [7.152, 9.813, 12.401], [1.655, 8.47, 7.913], [7.398, 9.168, 8.376], [2.072, 8.477, 13.077], [7.926, 10.539, 11.215], [3.696, 3.105, 13.382], [3.836, 0.393, 6.144], [2.869, 3.189, 7.375], [1.567, 7.013, 12.686], [0.127, 3.354, 7.678], [5.839, 6.277, 13.154], [7.943, 5.652, 6.096], [7.91, 9.407, 5.276], [-0.017, 6.823, 9.569], [6.96, 10.434, 7.456], [2.489, 6.946, 9.955], [5.672, 6.67, 7.739], [6.789, 10.482, 5.835], [5.194, 10.15, 5.594], [3.56, 2.348, 9.674], [2.597, 1.178, 11.853], [5.534, 3.272, 6.501], [10.414, 9.319, 11.558], [0.074, 8.82, 5.799], [6.182, 8.06, 8.435], [6.534, 6.389, 6.408], [7.602, 4.289, 5.223], [2.514, 9.981, 5.892], [3.943, 3.288, 6.145], [9.416, 5.928, 15.94], [9.007, 8.393, 6.002], [3.734, 10.54, 11.711], [3.984, 0.674, 7.75], [2.973, 6.073, 6.313], [8.116, 2.613, 7.126], [3.692, 1.853, 5.391], [4.258, 3.013, 15.762], [1.705, 4.445, 9.387], [9.042, 3.619, 7.974], [3.614, 4.779, 5.491], [7.008, 1.477, 5.19], [6.108, 6.396, 11.56], [8.846, 6.849, 5.449], [4.008, 4.804, 10.633], [0.443, 2.971, 16.406], [8.65, 8.45, 7.6], [5.913, 5.393, 8.707], [4.578, 1.241, 9.152], [0.335, 3.453, 13.817], [0.461, 2.281, 14.929], [7.147, 2.655, 10.063], [6.558, 5.492, 10.269], [8.057, 6.122, 10.055], [4.569, 10.556, 10.317], [7.038, 2.917, 5.96], [7.712, 9.735, 9.822], [1.665, 5.462, 7.065], [6.059, 1.94, 9.076], [0.299, 6.314, 23.571], [6.651, 0.965, 17.513], [2.783, 4.569, 19.453], [7.939, 8.055, 21.562], [5.219, 1.06, 21.757], [5.891, 7.704, 13.907], [7.983, 2.803, 23.516], [3.601, 9.797, 19.784], [0.294, 2.814, 23.576], [2.423, 7.295, 16.058], [2.634, 8.026, 19.459], [10.099, 6.391, 17.868], [5.156, 6.344, 17.984], [0.292, 9.816, 23.577], [6.691, 4.554, 23.144], [7.53, 8.097, 19.426], [9.063, 9.878, 19.836], [1.502, 3.049, 19.267], [1.792, 1.341, 14.852], [3.555, 8.066, 17.634], [7.939, 4.552, 21.558], [7.983, 9.8, 23.522], [5.218, 4.559, 21.754], [1.441, 8.065, 23.148], [-0.032, 1.062, 21.76], [6.076, 9.604, 13.993], [2.689, 8.071, 21.561], [3.882, 2.833, 20.019], [1.878, 4.598, 11.761], [7.939, 1.051, 21.564], [5.218, 8.063, 21.756], [9.162, 2.639, 19.928], [2.747, 1.232, 19.41], [-0.034, 8.064, 21.761], [4.103, 2.81, 22.043], [6.69, 8.055, 23.147], [6.714, 2.898, 19.337], [4.772, 10.494, 15.511], [1.439, 1.064, 23.151], [7.988, 6.299, 23.517], [9.354, 2.809, 22.045], [4.161, 4.516, 18.101], [5.542, 2.808, 23.571], [2.734, 9.816, 23.521], [1.91, 5.531, 14.986], [9.121, 0.944, 17.738], [7.808, 4.59, 19.44], [10.309, 9.587, 18.165], [-0.093, 2.58, 18.233], [6.692, 5.05, 17.354], [2.639, 8.523, 14.605], [7.666, 1.023, 19.41], [2.69, 4.562, 21.558], [2.74, 6.314, 23.512], [2.737, 2.818, 23.52], [9.356, 6.308, 22.045], [7.485, 9.921, 15.298], [8.896, 8.073, 17.936], [3.868, 6.4, 19.874], [9.352, 9.811, 22.048], [6.688, 1.054, 23.148], [4.219, 6.15, 16.1], [5.546, 6.308, 23.568], [4.106, 6.311, 22.039], [6.562, 6.227, 19.612], [-0.032, 4.559, 21.76], [0.73, 8.01, 16.897], [1.548, 6.018, 18.534], [1.444, 4.562, 23.146], [4.102, 9.812, 22.046], [5.541, 9.808, 23.574], [2.689, 1.068, 21.564], [4.323, 5.74, 13.274], [0.714, 5.292, 13.23], [9.16, 6.323, 19.82], [7.322, 2.967, 15.886], [5.105, 9.912, 17.696], [3.255, 9.04, 12.101], [1.052, 0.707, 18.412], [7.808, 4.881, 15.672], [3.769, 4.664, 14.772], [4.721, 0.457, 13.006], [5.439, 2.84, 17.559], [0.834, 8.637, 19.467], [8.072, 1.128, 15.961], [3.967, 1.244, 17.913], [3.242, 3.065, 11.442], [9.669, 1.3, 14.849], [9.346, 4.423, 18.094], [6.212, 8.031, 17.817], [6.491, 9.887, 19.59], [3.707, 1.413, 14.576], [0.778, 9.441, 12.923], [6.542, 3.957, 10.795], [0.949, 9.132, 10.31]]}, "run_times": ["melt and quench of 2 cells with the learned potential PET-MAD, 64 runs (167 atoms): 2,305 to 6,877 s each on 4 vCPUs (AMD EPYC, Intel Xeon).", "r²SCAN relaxation, 128 runs (167 atoms): 154 to 1,148 s each on 16 vCPUs (AMD EPYC, Intel Xeon).", "HSE06 single point, 4 runs (167 atoms): 559 to 958 s each on 16 vCPUs (AMD EPYC, Intel Xeon)."]}